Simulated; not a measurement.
{"formula": "CaNi2Si", "space_group": "P6_3/mmc", "property": "orbital make-up of the electronic states", "method": {"name": "r²SCAN, with Löwdin's projections of the states", "program": "our DFT code", "known_error": "In our tests on 61 crystals, our DFT code and VASP agreed within 0.05 eV on a centre and 1 point on a share nine times in ten, but another choice of orbitals often changes a share by 10 to 60% of itself, and typically moves a centre by 0.1 eV, or by 0.3 for an early metal's d and 0.7 for a metal's p."}, "notes": ["Our DFT code projects the states on free atoms' orbitals, made orthogonal by Löwdin's method, and our own script averages over energy, so counts and shares are approximate.", "A shell's centre is the mean energy of the middle 80% of its filled states, over all its element's atoms, and its marks are the means around their 10% and 90% points. Its count includes its share of the bonds, so a formally empty shell has one too.", "Energies are from the Fermi level, and states are counted down to −12 eV, or −17 for Si 3p. A shell may have gaps between its marks, so its centre is a mean and needn't be a level. Weight in a distant band can pull a mark far out, and the centre too.", "Densities of states are of both spins, and are converged to about 5%, except beside narrow peaks and in dips. Those at the Fermi level are averaged over about 0.1 eV, so beside a steep edge they take in its tail.", "The rest of the states lies in shells that aren't named, such as most elements' outer s, or in no orbital, as between the atoms. Most metals' empty p shells aren't projected on, so their neighbours' counts and shares take in part of that weight.", "The empty d shell of Ca is projected on for the shares, and not for the counts.", "The d shell of Ca is wide enough to take in part of the neighbours' states, so its weight at the Fermi level can be too high."], "structure": {"cell": {"a": 3.958, "c": 9.858}, "sites": [["Ca", "2c", "1/3", "2/3", 0.25], ["Ni", "4f", "1/3", "2/3", 0.5385], ["Si", "2a", 0, 0, 0]], "relaxed_in": "r²SCAN", "starting_structure": "a measured one from the Crystallography Open Database"}, "values": {"filled_shells": {"Ni 3d": {"electrons_per_atom": 9.0, "centre_eV": -2.02, "lower_mark_eV": -3.7, "upper_mark_eV": -0.9}, "Si 3p": {"electrons_per_atom": 3.5, "centre_eV": -3.58, "lower_mark_eV": -5.6, "upper_mark_eV": -0.8}}, "states_at_the_fermi_level_per_eV_per_atom": 0.54, "mean_states_per_eV_per_atom_in_ranges_from_the_fermi_level": {"−1.5 to 0 eV": 1.32, "−0.3 to 0 eV": 0.62, "0 to 0.3 eV": 0.48, "0 to 1.5 eV": 0.48}, "shares_at_the_fermi_level_percent": {"Ni 3d": 48, "Si 3p": 20, "Ca 3d": 13, "the rest": 20}, "states_at_the_fermi_level_per_eV_per_atom_of_its_element": {"Ca 3d": 0.27, "Ni 3d": 0.52, "Si 3p": 0.42}}, "ground_state": {"method": "r²SCAN", "program": "our DFT code", "energy_above_hull_meV_per_atom": 0, "magnetic_order": "none"}, "notes_on_the_results": {"notes": ["Within 1.5 eV of the Fermi level the density of states, per eV and atom and averaged over about 0.1 eV, is highest (3.02) at −1.10 eV. It stays above half of that from −1.48 to −0.88 eV. Within 1.5 eV of the Fermi level it is lowest (0.42) at +0.55 eV."]}, "run_times": {"this_property": ["Our DFT code, r²SCAN single point with density of states, 2 runs (8 atoms, 400 k-points, 2,527-point k-mesh for the density of states): 16 s each on 4 vCPUs (AMD EPYC).", "Of these, the runs added for the analysis of the shells used 64 vCPU-seconds.", "Of these, the runs added for the analysis of the Fermi level used 64 vCPU-seconds."]}}